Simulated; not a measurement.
{"formula": "CuAsO3", "space_group": "R-3", "property": "surface energy and work function", "of": {"face": "(0 0 0 1)", "termination": "Cu, with 3 O at 0.72 Å beneath it as cut"}, "method": {"name": "r²SCAN on a slab", "program": "dft", "known_error": "In our r²SCAN tests, work functions were 0.2 eV too low on average and up to 0.7 (37 faces of 16 crystals), and five elements' mean surface energies within 21% of measurement; compounds' are untested."}, "notes": ["The surface stress is rough: in our test on one face of a metal, it went from 0.8 to 1.9 N/m with the mesh and the thickness.", "The cut breaks only long contacts, 28.2 Cu–O (2.64 Å) per nm², for the two new faces together.", "The slab is bare and stoichiometric. A learned potential (PET-OMat) chose its cut and starting positions, from which r²SCAN relaxed it. A reconstruction may have been missed, and no other thickness was tried.", "The remaining notes are on the crystal's structure and ground state.", "r²SCAN binds monovalent Cu in oxides too weakly against divalent Cu and the metal, by about 0.1 eV for each Cu atom in our test against measurement. So it makes Cu₂O unstable against CuO and Cu, though the real one is stable.", "r²SCAN puts Cu's and Ag's filled d levels too high, so such a compound's gap is typically 0.8 to 1.5 eV too narrow, and can close."], "caution": "Some of these results are doubtful; see the notes after them.", "structure": {"cell": {"a": 4.955, "c": 14.847}, "sites": [["Cu", "6c", 0, 0, 0.1187], ["As", "6c", 0, 0, 0.3359], ["O", "18f", 0.0039, 0.3807, 0.93]], "relaxed_in": "r²SCAN", "starting_structure": "a calculated one from the Open Quantum Materials Database", "slab": {"atoms": 30, "thickness_A": 14.8, "surface_cell": {"a": 4.96, "b": 4.95, "gamma": 120.0}}}, "values": {"surface_energy_J_per_m2": 0.2, "work_function_eV": 4.6, "tensile_surface_stress_averaged_over_directions_N_per_m": -1.0, "outer_atoms_move_out_from_slab_middle_A": {"Cu": -0.32}}, "ground_state": {"method": "r²SCAN", "program": "dft", "energy_above_hull_meV_per_atom": 141, "magnetic_order": "none"}, "notes_on_the_results": {"notes": ["The atoms of so soft a crystal can stay where the learned potential left them, with forces under the limit, so the outer atoms' moves are unsure.", "Another cut of this face gives 0.29 J/m².", "The remaining notes are on the crystal's structure and ground state.", "Learned potentials relaxed some other structures of this formula and put them higher, and DFT didn't calculate them, so one may still be lower."]}, "run_times": {"this_property": ["The learned potential PET-OMat, first guess at the structure, which DFT may not use (10 atoms): 8 s on 4 vCPUs (Intel Xeon).", "The learned potential PET-OMat, screening and relaxations of candidate slabs, 3 runs (at most 112 atoms): from 1.9 min (1 face) to 11 min (14 faces) on 16 vCPUs, summing to 16 min.", "r²SCAN relaxation in a fixed cell, 5 runs (cell with vacuum): from 19 s (30 atoms, 64 k-points, 6 steps) to 4.6 min (80 atoms, 20 k-points, 13 steps) on 16 vCPUs (AMD EPYC), summing to 11 min.", "r²SCAN single point, 8 runs: from 14 s (30 atoms, 121 k-points, cell with vacuum) to 2.6 min (80 atoms, 42 k-points, cell with vacuum) on 16 vCPUs (AMD EPYC), summing to 9.6 min.", "Together these used 9.8 vCPU-hours.", "These runs were for 5 cuts of its faces together."]}}